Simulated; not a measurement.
{"formula": "Sr3Fe3TaSi2O14", "space_group": "P321", "property": "surface energy and band edges", "of": {"face": "(1 0 -1 1)", "terminations": ["SrO, with O at 0.32 Å beneath it as cut", "FeO2, with O at 0.21 Å beneath it as cut"]}, "method": {"name": "r²SCAN+U (U = 2.5 eV on Fe) on a slab", "program": "dft"}, "notes": ["The cut breaks 10.8 Sr–O (2.55 to 2.94 Å), 4.1 Fe–O (1.87 Å) and 1.4 Si–O (1.65 Å) bonds per nm², for the two new faces together.", "The slab's two sides differ, so its energy and stress are their means, and any pair of numbers is in the order of the terminations.", "With a U, the d or f electrons at a face may have several states, and no other was sought.", "The slab is bare and stoichiometric. A learned potential (PET-OMat) chose its cut.", "The values leave out spin–orbit coupling.", "The remaining notes are on the crystal's structure and ground state.", "In our tests on oxides, the gap in r²SCAN with a U missed measured ones by 0.5 eV on average, and was about as often too wide as too narrow.", "r²SCAN+U can choose the wrong magnetic order, or give one to a crystal that really has none."], "caution": "Some of these results are doubtful; see the notes after them.", "values": {"mean_surface_energy_J_per_m2": null, "ionisation_energy_eV": null, "electron_affinity_eV": null}, "structure": {"cell": {"a": 8.33, "c": 5.141}, "sites": [["Sr", "3e", 0.43, 0, 0], ["Fe", "3f", 0.751, 0, 0.5], ["Ta", "1a", 0, 0, 0], ["Si", "2d", "1/3", "2/3", 0.4606], ["O", "2d", "1/3", "2/3", 0.7718], ["O", "6g", 0.0859, 0.2191, 0.77], ["O", "6g", 0.1671, 0.6922, 0.3288]], "relaxed_in": "r²SCAN+U (U = 2.5 eV on Fe)", "starting_structure": "a calculated one from the Materials Cloud three-dimensional crystals database, as copied in the data set Massive Atomic Diversity", "slab": {"atoms": 115, "thickness_A": 20.9, "surface_cell": {"a": 8.33, "b": 9.78, "gamma": 115.1}}}, "ground_state": {"method": "r²SCAN+U", "program": "dft", "energy_above_hull_meV_per_atom": 10, "magnetic_order": "ferrimagnetic", "kind_of_order_is_decided_in_this_method": false}, "notes_on_the_results": {"notes": ["As cut, the slab has an electric field inside, from a polar cut or from charge that passes between its sides, and it wasn't relaxed. Another termination of this face needn't have one. Such a field tilts a slab's levels, and makes its energy depend on its thickness. So its figures are unreliable, and none is given as a value.", "The remaining notes are on the crystal's structure and ground state.", "The magnetic order is undecided, since most of the net moment is that of Fe spins, alone or in chains or layers, on which the other spins' couplings largely cancel, and no order was obtained that differs only in that these alternate.", "A non-collinear magnetic order, of which none was calculated, is likely to be lower.", "In its magnetic order, a distortion shifts atoms by up to 0.01 Å, which is averaged out in the structure that is given."], "on_the_method": {"known_error": "None applies, since it gives no value."}}, "run_times": {"this_property": ["The learned potential PET-OMat, first guess at the structure, which DFT may not use (23 atoms): 10 s on 4 vCPUs (AMD EPYC).", "The learned potential PET-OMat, screening and relaxations of candidate slabs, 4 runs: from 99 s (at most 96 atoms, 1 face) to 8.0 min (at most 96 atoms, 9 faces) on 16 vCPUs, summing to 19 min.", "r²SCAN+U relaxation in a fixed cell, 6 runs (spin-polarised, cell with vacuum): from 88 s (46 atoms, 8 k-points, 7 steps) to 18 min (115 atoms, 20 k-points, 6 steps) on 16 vCPUs (AMD EPYC), summing to 46 min.", "r²SCAN+U relaxation in a fixed cell (115 atoms, 24 k-points, spin-polarised, cell with vacuum, 8 steps): 13 min on 32 vCPUs (AMD EPYC).", "r²SCAN+U single point, 16 runs (spin-polarised): from 17 s (23 atoms, 48 k-points) to 32 min (115 atoms, 42 k-points, cell with vacuum) on 16 vCPUs (AMD EPYC), summing to 2.0 h.", "r²SCAN+U single point (115 atoms, 42 k-points, spin-polarised, cell with vacuum): 10 min on 32 vCPUs (AMD EPYC).", "r²SCAN+U single point with band energies (115 atoms, 42 k-points, bands at 17 k-points, spin-polarised, cell with vacuum): 13 min on 32 vCPUs (AMD EPYC).", "r²SCAN+U single point with band energies (115 atoms, 44 k-points, bands at 22 k-points, spin-polarised, cell with vacuum): 30 min on 16 vCPUs (AMD EPYC).", "r²SCAN+U single point with band energies, 2 runs (23 atoms, bands at 1 k-point, spin-polarised): 32 s (30 k-points) and 36 s (32 k-points) on 4 vCPUs (AMD EPYC).", "HSE06 single point with band energies (23 atoms, 32 k-points, bands at 1 k-point, spin-polarised): 79 s on 16 vCPUs (AMD EPYC).", "HSE06 single point (69 atoms, 8 k-points, spin-polarised, cell with vacuum): 8.9 min on 32 vCPUs (AMD EPYC).", "Together these used 82 vCPU-hours.", "These runs were for 4 cuts of its faces together."]}}